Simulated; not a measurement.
{"formula": "Sr5Ga6O14", "space_group": "P2_1/c", "property": "point defect", "of": {"defect": "O vacancy", "site": ["O", "4e", 0.1015, 0.1816, 0.8377]}, "method": {"name": "DD-RSH-CAM supercell at one k-point, with the atoms held where r²SCAN left them after a search in PBEsol, and corrected for its size", "program": "VASP 6.6.1, with our DFT code for the band gap and the permittivities, and pydefect 0.10.1 for the correction", "known_error": "Seven anion vacancies' levels were 0.2 eV from measured ones on average."}, "notes": ["In our tests on nine oxides of Zn, Cd or main-group metals, DD-RSH-CAM's gap was always wider than the measured one, by 0.7 eV on average. So this gap may be too wide, and levels may lie nearer one edge or both than is given.", "The remaining notes are on the crystal's structure and ground state.", "The measured crystal that matches it was made under high pressure, and may be only metastable at normal pressure.", "The gap in r²SCAN is typically 20 to 30% too narrow, by our tests."], "caution": "Some of these results are doubtful; see the notes after them.", "structure": {"cell": {"a": 8.156, "b": 8.191, "c": 10.894, "beta": 92.33}, "sites": [["Sr", "2a", 0, 0, 0], ["Sr", "4e", 0.1593, 0.09, 0.469], ["Sr", "4e", 0.4083, 0.7477, 0.0026], ["Ga", "4e", 0.1043, 0.7287, 0.7394], ["Ga", "4e", 0.2688, 0.0862, 0.753], ["Ga", "4e", 0.3867, 0.0598, 0.2122], ["O", "4e", 0.1015, 0.1816, 0.8377], ["O", "4e", 0.1058, 0.7208, 0.9056], ["O", "4e", 0.1633, 0.5774, 0.1618], ["O", "4e", 0.228, 0.5819, 0.6515], ["O", "4e", 0.3369, 0.2381, 0.6387], ["O", "4e", 0.4133, 0.0586, 0.3771], ["O", "4e", 0.4243, 0.0104, 0.8654]], "relaxed_in": "r²SCAN", "starting_structure": "a measured one from the Crystallography Open Database"}, "values": {"host_band_gap_eV": 6.63, "stable_charges": [2, 0], "further_charges_may_be_stable": true, "transition_levels": [{"charges": "+2/0", "above_valence_band_eV": 4.2, "below_conduction_band_eV": 2.43}]}, "ground_state": {"method": "r²SCAN", "program": "our DFT code", "energy_above_hull_meV_per_atom": 4, "magnetic_order": "none"}, "notes_on_the_results": {"notes": ["Charges from +2 to 0 were calculated, in a supercell of 100 atoms whose images lie 11.6 Å apart. There, at one mean-value k-point, away from Γ, VASP relaxed ten defect structures with PBEsol, and then, with r²SCAN, the best at each charge that the defect held. A relaxation stops, often at its first step in the second functional, once it is predicted to gain under 4 meV more in the first or 8 meV in the second, and that gain is counted. One that runs out of steps may have up to 50 meV left. The size correction (after Kumagai and Oba) uses a static permittivity of 8.2 to 12.2 by axis. Of three sites it is on the one that is lowest at a charge of +2, by 0.36 and 0.79 eV in PBEsol. Its other charges were started only there, and on another site its levels may differ. Of the seven sites that O has, only three were calculated.", "VASP then ran DD-RSH-CAM on three of the defect's structures and on the perfect cell, with the atoms held. Those are the states that were stable in r²SCAN or might become so, and the hybrid hasn't tested any other charge. The valence-band top is the perfect cell's highest level, moved by r²SCAN's step from its k-point to the true top, and the gap of 6.6 eV is DD-RSH-CAM's by our DFT code. DD-RSH-CAM's share of exact exchange falls from 100% at short range to 31% at long range, which is the inverse of the crystal's electronic permittivity, and is half way between at 0.4 Å.", "As the Fermi level rises through the gap, the defect's charge goes from +2 to 0. (+2/0) lies 4.20 eV above the valence-band top and 2.43 eV below the conduction-band bottom. It takes more than one electron at once (negative U), and there the charge +1 lies 0.71 eV higher. No negative state was found to be stable in the gap.", "Counting from the valence-band top, the study from r²SCAN's energies, in HSE06's gap of 4.8 eV, has (+2/0) at 2.67 eV. That puts (+2/0) 2.09 eV below HSE06's conduction-band bottom.", "At a charge of +2, its 2 nearest Ga (at first 1.85 to 1.89 Å away) move about 0.85 Å outwards. At a charge of 0, its 2 nearest Ga (at first 1.85 to 1.89 Å away) move about 0.3 Å inwards.", "At a charge of 0, DD-RSH-CAM leaves a force of 0.8 eV/Å, net of any in the perfect cell, on an atom, so that state might gain up to some tenths of an eV by relaxing.", "No run was made at a negative charge, since the search stops where PBEsol shows no level of the defect's own for more electrons, so such a state isn't ruled out."]}, "run_times": {"this_property": ["Our DFT code, r²SCAN DFPT permittivity and Born charges with their ground state (50 atoms, 18 k-points, further k-points of its own for the field's response): 71 s on 16 vCPUs (AMD EPYC).", "Our DFT code, RPA@r²SCAN dielectric matrix at one q-point with its ground state (50 atoms, 1 k-point, 3,033 empty bands, 100 eV screening cutoff): 3.0 min on 16 vCPUs (AMD EPYC).", "Our DFT code, DD-RSH-CAM single point (50 atoms, 8 k-points): 4.2 min on 32 vCPUs (AMD EPYC).", "Our DFT code, DD-RSH-CAM's screened stand-in single point with band energies (50 atoms, 8 k-points, bands at 1 k-point): 3.2 min on 32 vCPUs (AMD EPYC).", "Our DFT code, r²SCAN single point (50 atoms, 18 k-points): 12 s on 16 vCPUs (AMD EPYC).", "Our DFT code, HSE06 single point with band energies (50 atoms, 8 k-points, bands at 1 k-point): 2.8 min on 32 vCPUs (AMD EPYC).", "Our DFT code, r²SCAN single point with band energies (50 atoms, 36 k-points, bands at 4 k-points): 19 s on 16 vCPUs (AMD EPYC).", "Our DFT code, r²SCAN DFPT Γ-point phonons, permittivity and Born charges with their ground state (50 atoms, 18 k-points, further k-points of its own for the field's response): 5.1 min on 16 vCPUs (AMD EPYC).", "pydefect, finite-size charge corrections, 10 runs: 2 to 3 s each on 4 vCPUs, summing to 24 s.", "Its runs, timed or not, include those on the perfect crystal, and the semilocal search for the defect's structures."]}}